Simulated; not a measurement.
{"title": "On α-cristobalite SiO₂(101) with 4.9 F per nm², AlCl₂(CH₃) hands one Cl to one Si atom, and leaves with one of the surface's halogen atoms", "sort": "barrier of a ligand exchange", "process": "A model of a step in thermal atomic layer etching. Materials and reagents are varied systematically, so this pair needn't be a known or workable etch.", "equation": "F* + AlCl₂(CH₃) → Cl* + AlFCl(CH₃)", "notation": "A star marks what is bound to the surface. Each gas is the one written molecule, though some would condense or form dimers, as those of Al and Ga do strongly.", "surface": "α-cristobalite SiO₂(101) with 4.9 F per nm². The reacting atom is one of the top Si atoms, chosen for its bonds to F. It starts with 3 O and 1 F as neighbours, of which 1 F is terminal. Only paths that hand the ligand to that atom were searched.", "series": [{"series": "On fluorides and fluorinated surfaces, AlCl₂(CH₃) hands one Cl to a metal atom, and leaves with one of the surface's halogen atoms", "what_changes": "the surface", "here": "α-cristobalite SiO₂(101) with 4.9 F per nm²"}, {"series": "On α-cristobalite SiO₂(101) with 4.9 F per nm², a reagent hands one Cl to one Si atom, and leaves with one of the surface's halogen atoms", "what_changes": "the reagent", "here": "AlCl₂(CH₃)"}, {"series": "On α-cristobalite SiO₂(101) with 4.9 F per nm², a compound of Al hands one Cl to one Si atom, and leaves with one of the surface's halogen atoms", "what_changes": "the ligands that stay", "here": "AlCl₂(CH₃)"}], "method": {"slab": "The slab was cut from the bulk crystal, with two sheets of tetrahedra. Its lowest layers are held at the bulk's places, and their cut bonds are capped with H. Its top was annealed with the learned potential PET-MAD-S 1.6, and r²SCAN+rVV10 then chose among several forms. For this record DFT relaxed all but the 40 held atoms of the slab's 104 (Si₃₂H₈O₅₆F₈), in a periodic cell of 12.86 by 12.86 Å at 99° (1.63 nm²) that is 25 Å high.", "dft": "Plane-wave PAW DFT, with a cutoff of 570 eV (around which the plane waves fade out), the Γ point alone, Gaussian smearing of 0.02 eV and a dipole correction. Each gas is one molecule in a box, at the same cutoff. Structures were converged on r²SCAN+rVV10's own forces, to 0.03 eV/Å unless a doubt says otherwise, by our optimiser, in which a learned potential only chooses the next point. Each energy is then a single point with a search for lower electronic states, magnetic ones included. The values in HSE06-D3(BJ), rev-vdW-DF2, RPBE and ωB97M-V are such single points on r²SCAN+rVV10's structures, and not those methods' own minima or saddles. RPBE has no dispersion term, so can put a state that dispersion binds, as it does a large adsorbed molecule, far too high.", "search": "Paths were searched with the potential PET-MAD (PET-MAD-S 1.6, learned from r²SCAN without spin), with D3(BJ) added. From 2 choices of reacting atoms it relaxed 286 poses with the bonds half made, tried to climb from 48 of them to saddles, and drove the bonds from 20 other starts, and found 42 paths, repeats included. 5 of the lowest paths were then tried in DFT. The record gives one that runs downhill from the gas if there is one, and otherwise the lowest, preferring those without side reactions. Each saddle has a negative curvature in DFT, and was followed down on both sides. A lower path, or another reaction altogether, may exist. Any barrier between the gas and the path's start wasn't searched for in DFT. Where a path's products lie above its saddle, it was ranked mostly by their energy in the potential. The potential also searched for deeper bound states, from about 30 starts in which the ligand had already passed. By the potential, none was deep enough for its rise to the products to exceed the path's largest.", "clusters": "A value “on a cluster” is the slab's in ωB97M-V, plus the named method's less ωB97M-V's on CH9AlCl2F2O3Si2, which is cut from each structure around the reacting atoms, with H on its 6 cut bonds. A gas is its own cluster. Those runs are the DFT code's, all-electron and scalar-relativistic, with the functionals in x2c-TZVPPall with added diffuse functions, and with no counterpoise correction. CCSD(T) is on restricted Hartree–Fock orbitals, with a frozen core and frozen natural orbitals, in x2c-TZVPPall, and MP2 adds the step to x2c-QZVPPall with diffuse functions, without extrapolating. Whatever the cluster leaves out, such as most of a molecule's binding by dispersion, stays the hybrid's. As a test of the cut, the change from r²SCAN+rVV10 to ωB97M-V in the barrier differs by 0.00 eV between cluster and slab, or 0% of that value.", "zero_point_terms": "They are harmonic, from the vibrations of 12 atoms at and around the reacting bonds, with all the others held.", "warnings": "The optimiser's points go through the program's interface for dynamics, which can warn of a trajectory's energy whenever the search jumps to an unrelated structure. A real change of electronic state at a given structure shows against its single point, and is then listed as a doubt."}, "known_errors": ["This sort missed our check against the temperatures at which chlorosilanes begin to exchange Cl for F on fluoride powders, which tests only an order. Over 14 cases, the path's highest point over the free reagent in r²SCAN+rVV10 put 16 of 22 like pairs (73%) in the measured order, where the mark was 75% and chance gives 50%. No other reagent or sort of surface was tested. Si(CH₃)₄, which doesn't react, lay above SiCl₄ on 5 of the 5 fluorides that have both values, where the mark was 5 of 6. No single step's measured barrier was found.", "A search with twice the effort and another seed led DFT to a highest saddle or a product over 0.1 eV lower in 8 of 28 repeated cases (by up to 1.19 eV), and to another sort of outcome in 3. On bare oxides alone, it found a lower one in 4 of 7. A finer k-mesh changed 14 cases' energies by 0.003 eV on average (0.4% of their mean size), and by at most 0.01.", "Molecules and crystals passed our check of the changes between like cases, against measured or tabulated enthalpies, which include the vibrations that these energies lack. r²SCAN+rVV10's mean errors, with their shares of the enthalpies' mean size, were 0.17 eV (5%) for 19 sublimations of halides, 0.10 eV (9%) for 13 gaseous dimers and adducts, 0.31 eV (33%) for 9 gas reactions that each exchange two to four F for Cl (half of it from InF₃ alone) and 0.33 eV (35%) for 4 reactions that form gaseous acetylacetonates. In the first two groups its values mostly lie above the enthalpies. On r²SCAN+rVV10's structures the four shares were 4, 8, 50 and 52% in HSE06-D3(BJ); 11, 10, 39 and 46% in rev-vdW-DF2; 43, 42, 41 and 53% in RPBE; 4, 5, 35 and 24% in ωB97M-V.", "Energies are electronic ones, extrapolated to no smearing, with no zero-point, thermal or entropy terms and no spin–orbit coupling. They hold for this slab and coverage, and the slab's size wasn't varied for this case."], "reacting_bonds": {"site_and_mechanism": "Al goes to a terminal F of the same Si atom", "bonds_to_form": ["Cl106–Si82", "Al105–F102"], "bonds_to_break": ["Al105–Cl106"], "bonds_free_to_break_or_stay": ["F102–Si82"]}, "outcome": "One saddle was found on the path. The step's largest rise is from the adsorbed complex to the products apart.", "values": [{"quantity": "barrier", "definition": "The energy of the saddle less that of the adsorbed complex. The path itself starts 0.08 eV above the latter, and no barrier between those two was calculated.", "eV": {"r²SCAN+rVV10": 0.86, "CCSD(T) on a cluster": 0.98, "HSE06-D3(BJ)": 0.89, "rev-vdW-DF2": 0.82, "RPBE": 1.0, "ωB97M-V": 0.89}, "agreement": "The slab's 4 methods with dispersion span 0.07 eV, or 8% of r²SCAN+rVV10's value.", "zero_point_term_to_add_eV": {"r²SCAN+rVV10": -0.01}}, {"quantity": "saddle's energy from the gas", "definition": "The energy of the saddle less that of the reactants apart. It's negative where the saddle lies below the gas's level.", "eV": {"r²SCAN+rVV10": 0.19, "CCSD(T) on a cluster": 0.34, "HSE06-D3(BJ)": 0.2, "rev-vdW-DF2": 0.3, "RPBE": 1.08, "ωB97M-V": 0.22}, "agreement": "The slab's 4 methods with dispersion agree on the sign, and span 0.11 eV, or 58% of r²SCAN+rVV10's value. RPBE, without dispersion, has the same sign as r²SCAN+rVV10.", "zero_point_term_to_add_eV": {"r²SCAN+rVV10": 0.02}}, {"quantity": "reverse barrier", "definition": "The energy of the saddle less that of the path's end.", "eV": {"r²SCAN+rVV10": 0.23, "CCSD(T) on a cluster": 0.29, "HSE06-D3(BJ)": 0.21, "rev-vdW-DF2": 0.16, "RPBE": -0.01, "ωB97M-V": 0.27}, "agreement": "The slab's 4 methods with dispersion span 0.11 eV, or 48% of r²SCAN+rVV10's value.", "zero_point_term_to_add_eV": {"r²SCAN+rVV10": -0.01}}, {"quantity": "largest rise", "definition": "Each method's own largest rise from one state to a later one, between the reactants and the products, among the states that it calculated. In r²SCAN+rVV10 it's from the adsorbed complex to the products apart.", "eV": {"r²SCAN+rVV10": 0.98, "CCSD(T) on a cluster": 0.98, "HSE06-D3(BJ)": 0.94, "rev-vdW-DF2": 0.82, "RPBE": 1.09, "ωB97M-V": 0.94}, "agreement": "The slab's 4 methods with dispersion span 0.16 eV, or 16% of r²SCAN+rVV10's value.", "zero_point_term_to_add_eV": {"r²SCAN+rVV10": -0.04}}, {"quantity": "adsorption energy", "definition": "The energy of the adsorbed complex less that of the reactants apart. It's negative where the gas binds. That state is a chemically bound adduct, with Al105–F102 formed. Only places near the reacting sites were searched.", "eV": {"r²SCAN+rVV10": -0.68, "CCSD(T) on a cluster": -0.64, "HSE06-D3(BJ)": -0.69, "rev-vdW-DF2": -0.52, "RPBE": 0.08, "ωB97M-V": -0.68}, "agreement": "The slab's 4 methods with dispersion agree on the sign, and span 0.17 eV, or 25% of r²SCAN+rVV10's value. RPBE, without dispersion, has the opposite sign to r²SCAN+rVV10.", "zero_point_term_to_add_eV": {"r²SCAN+rVV10": 0.03}}, {"quantity": "reaction energy", "definition": "The energy of the products apart less that of the reactants apart. It's negative where the step releases energy. The surface after was relaxed from this path's end, and may not be in its lowest form.", "eV": {"r²SCAN+rVV10": 0.3, "CCSD(T) on a cluster": 0.29, "HSE06-D3(BJ)": 0.25, "rev-vdW-DF2": 0.22, "RPBE": 0.29, "ωB97M-V": 0.26}, "agreement": "The slab's 4 methods with dispersion agree on the sign, and span 0.08 eV, or 27% of r²SCAN+rVV10's value. RPBE, without dispersion, has the same sign as r²SCAN+rVV10.", "zero_point_term_to_add_eV": {"r²SCAN+rVV10": -0.01}}, {"quantity": "reaction energy before anything leaves", "definition": "The energy of the path's end less that of the reactants apart.", "eV": {"r²SCAN+rVV10": -0.05, "CCSD(T) on a cluster": 0.06, "HSE06-D3(BJ)": -0.01, "rev-vdW-DF2": 0.15, "RPBE": 1.09, "ωB97M-V": -0.06}, "agreement": "The slab's 4 methods with dispersion disagree on the sign, and span 0.21 eV. RPBE, without dispersion, has the opposite sign to r²SCAN+rVV10. CCSD(T) on a cluster has the opposite sign to r²SCAN+rVV10.", "zero_point_term_to_add_eV": {"r²SCAN+rVV10": 0.03}}, {"quantity": "desorption energy of what leaves", "definition": "The energy of the products apart less that of the path's end. It includes the surface's relaxation afterwards, and no barrier to it was searched for.", "eV": {"r²SCAN+rVV10": 0.35, "CCSD(T) on a cluster": 0.24, "HSE06-D3(BJ)": 0.26, "rev-vdW-DF2": 0.08, "RPBE": -0.79, "ωB97M-V": 0.32}, "agreement": "The slab's 4 methods with dispersion agree on the sign, and span 0.27 eV, or 77% of r²SCAN+rVV10's value. RPBE, without dispersion, has the opposite sign to r²SCAN+rVV10.", "zero_point_term_to_add_eV": {"r²SCAN+rVV10": -0.05}}], "rate_constants": {"about": "log₁₀ of rates in s⁻¹ over one saddle at one site, by harmonic transition-state theory. Each takes its method's energies, and r²SCAN+rVV10's quantum vibrations of the atoms that the zero-point terms cover, with those under 50 cm⁻¹ raised to that. The spread is that of the methods with dispersion. It isn't the whole error, since tunnelling, other paths, anharmonic motion and the other atoms' entropy are left out. None is given where a barrier is too low for the theory, or from a molecule that the method binds by under 3kT. They haven't been checked against measurements, and aren't rates of growth or etching.", "tables": [{"of": "From the gas over the saddle. It's for a free site and an ideal gas at 1 Torr, and holds while adsorbed molecules mostly desorb again. None is given where they would mostly fill the site. The products lie above this saddle, so the whole step can be far slower.", "rates": [{"celsius": 150, "log10_per_second": {"r²SCAN+rVV10": -3.1, "CCSD(T) on a cluster": -5.0, "HSE06-D3(BJ)": -3.3, "rev-vdW-DF2": -4.5, "RPBE": -13.7, "ωB97M-V": -3.4}, "spread_in_decades": 1.9}, {"celsius": 250, "log10_per_second": {"r²SCAN+rVV10": -2.5, "CCSD(T) on a cluster": -4.0, "HSE06-D3(BJ)": -2.7, "rev-vdW-DF2": -3.7, "RPBE": -11.1, "ωB97M-V": -2.8}, "spread_in_decades": 1.5}, {"celsius": 350, "log10_per_second": {"r²SCAN+rVV10": -2.1, "CCSD(T) on a cluster": -3.4, "HSE06-D3(BJ)": -2.2, "rev-vdW-DF2": -3.0, "RPBE": -9.3, "ωB97M-V": -2.3}, "spread_in_decades": 1.3}]}, {"of": "From the adsorbed complex over the saddle. The molecule can desorb instead, so this doesn't rank gases by how readily they react. The products lie above this saddle, so the whole step can be far slower.", "rates": [{"celsius": 150, "log10_per_second": {"r²SCAN+rVV10": 1.7, "CCSD(T) on a cluster": 0.3, "HSE06-D3(BJ)": 1.4, "rev-vdW-DF2": 2.2, "RPBE": null, "ωB97M-V": 1.4}, "spread_in_decades": 1.9}, {"celsius": 250, "log10_per_second": {"r²SCAN+rVV10": 3.6, "CCSD(T) on a cluster": 2.5, "HSE06-D3(BJ)": 3.4, "rev-vdW-DF2": 4.0, "RPBE": null, "ωB97M-V": 3.4}, "spread_in_decades": 1.5}, {"celsius": 350, "log10_per_second": {"r²SCAN+rVV10": 4.9, "CCSD(T) on a cluster": 4.0, "HSE06-D3(BJ)": 4.7, "rev-vdW-DF2": 5.3, "RPBE": null, "ωB97M-V": 4.7}, "spread_in_decades": 1.3}]}, {"of": "Backwards from the path's end over the saddle. The molecule can desorb instead, so this doesn't rank gases by how readily they react.", "rates": [{"celsius": 150, "log10_per_second": {"r²SCAN+rVV10": 9.8, "CCSD(T) on a cluster": 9.2, "HSE06-D3(BJ)": 10.1, "rev-vdW-DF2": null, "RPBE": null, "ωB97M-V": 9.3}}, {"celsius": 250, "log10_per_second": {"r²SCAN+rVV10": 10.3, "CCSD(T) on a cluster": 9.8, "HSE06-D3(BJ)": 10.5, "rev-vdW-DF2": null, "RPBE": null, "ωB97M-V": 9.9}}, {"celsius": 350, "log10_per_second": {"r²SCAN+rVV10": 10.7, "CCSD(T) on a cluster": 10.2, "HSE06-D3(BJ)": 10.9, "rev-vdW-DF2": null, "RPBE": null, "ωB97M-V": 10.4}}]}]}, "notes": ["Where two minima follow each other on the path, the saddle between them wasn't located. They can differ in conformation or in bonding.", "Al105–Cl106 parted between intermediate 1 and the path's end, along a rough scan that rose by 0.01 eV at most and stayed below the highest saddle.", "The bond Al105–F102 is already made at the path's start, so the reagent is chemically bound there, and any barrier to that bond's forming is unknown."], "states": {"about": "All of these are r²SCAN+rVV10's, unless a key names another method. An atom's number is its place in the cell, and a bonded neighbour is any atom within about 1.3 times the sum of the covalent radii, which at a saddle can be a mere contact. Energies count from the surface before the step, with any arriving gas far away. An imaginary wavenumber is from DFT's curvature along a direction that the optimiser's model gave, so its size is a lower limit. Stiff vibrations are the harmonic ones above 1300 cm⁻¹, of the atoms around the reacting bonds alone. A slab's gap and edges are those of the whole thin slab at its k-points, surface states and underside included, so they aren't the material's own. Where a molecule has no bound empty level, its LUMO is a state of its box. The dipole is the whole cell's, and is positive where its positive end is on top.", "in_order": [{"state": "the surface before the step", "is": "a minimum", "lengths_Å": {"F102–Si82": 1.57}, "bonded_neighbours_Å": {"Si82": "F102 1.57, O86 1.61, O80 1.61, O58 1.62", "F102": "Si82 1.57"}, "bader_charges_e": {"Si82": 3.37, "F102": -0.86}, "gap_eV": {"r²SCAN+rVV10": 7.07, "HSE06-D3(BJ)": 8.23}, "band_edges_from_the_vacuum_eV": {"r²SCAN+rVV10": {"highest_filled": -9.39, "lowest_empty": -2.32}, "HSE06-D3(BJ)": {"highest_filled": -10.29, "lowest_empty": -2.06}}, "dipole_e_Å": -1.07}, {"state": "the arriving gas", "is": "a molecule of AlCH₃Cl₂", "lengths_Å": {"Al105–Cl106": 2.09}, "stiff_vibrations_per_cm": [1441, 1443, 3030, 3098, 3125], "bonded_neighbours_Å": {"Al105": "C108 1.92, Cl107 2.09, Cl106 2.09", "Cl106": "Al105 2.09"}, "bader_charges_e": {"Al105": 2.39, "Cl106": -0.83}, "homo_lumo_gap_eV": {"r²SCAN+rVV10": 6.51, "HSE06-D3(BJ)": 7.2}}, {"state": "the adsorbed complex", "is": "a minimum off the path, the lowest that was found with the gas whole, which may lie at another site", "energy_eV": -0.68, "lengths_Å": {"Al105–Cl106": 2.13, "Al105–F102": 2.04, "Al105–Si82": 3.31}, "stiff_vibrations_per_cm": [1446, 1447, 3026, 3101, 3108], "bonded_neighbours_Å": {"Si82": "O86 1.59, O80 1.60, O58 1.60, F102 1.63", "F102": "Si82 1.63, Al105 2.04", "Al105": "C108 1.92, F102 2.04, Cl107 2.12, Cl106 2.13", "Cl106": "Al105 2.13"}, "bader_charges_e": {"Si82": 3.37, "F102": -0.91, "Al105": 2.44, "Cl106": -0.83, "sum over the atoms from the gas": 0.04}, "gap_eV": {"r²SCAN+rVV10": 5.13, "HSE06-D3(BJ)": 6.04}, "dipole_e_Å": -1.23}, {"state": "the path's start", "is": "a minimum", "energy_eV": -0.6, "lengths_Å": {"Cl106–Si82": 3.84, "Al105–F102": 2.08, "Al105–Cl106": 2.13, "F102–Si82": 1.62}}, {"state": "the saddle", "is": "a saddle", "energy_eV": 0.19, "lengths_Å": {"Cl106–Si82": 2.46, "Al105–F102": 1.84, "Al105–Cl106": 2.25, "F102–Si82": 1.78}, "angles_deg": {"Al105–Cl106–Si82": 83, "F102–Si82–Cl106": 74, "Cl106–Al105–F102": 79, "Si82–F102–Al105": 120}, "imaginary_wavenumber_per_cm": 59, "stiff_vibrations_per_cm": [1438, 1445, 3020, 3097, 3104], "bonded_neighbours_Å": {"Si82": "O58 1.61, O86 1.63, O80 1.63, F102 1.78, Cl106 2.46", "F102": "Si82 1.78, Al105 1.84", "Al105": "F102 1.84, C108 1.92, Cl107 2.09, Cl106 2.25", "Cl106": "Al105 2.25, Si82 2.46"}, "bader_charges_e": {"Si82": 3.31, "F102": -0.92, "Al105": 2.45, "Cl106": -0.78}, "gap_eV": {"r²SCAN+rVV10": 5.56, "HSE06-D3(BJ)": 6.45}, "dipole_e_Å": -0.88}, {"state": "intermediate 1", "is": "a minimum", "energy_eV": 0.02, "lengths_Å": {"Cl106–Si82": 2.1, "Al105–F102": 1.7, "Al105–Cl106": 2.53, "F102–Si82": 2.57}}, {"state": "the path's end", "is": "a minimum", "energy_eV": -0.05, "lengths_Å": {"Cl106–Si82": 2.04, "Al105–F102": 1.7, "Al105–Cl106": 3.31, "F102–Si82": 2.67}, "stiff_vibrations_per_cm": [1441, 1444, 3033, 3103, 3114], "bonded_neighbours_Å": {"Si82": "O86 1.61, O58 1.62, O80 1.62, Cl106 2.04", "F102": "Al105 1.70", "Al105": "F102 1.70, F100 1.99, C108 1.92, Cl107 2.10", "Cl106": "Si82 2.04"}, "bader_charges_e": {"Si82": 3.3, "F102": -0.89, "Al105": 2.48, "Cl106": -0.77}, "gap_eV": {"r²SCAN+rVV10": 5.64, "HSE06-D3(BJ)": 6.56}, "dipole_e_Å": -1.01, "other_bonds_since_the_reactants": "F100–Al105 formed"}, {"state": "the surface after the step", "is": "a minimum", "lengths_Å": {"Cl106–Si82": 2.01}, "bonded_neighbours_Å": {"Si82": "O86 1.61, O80 1.61, O58 1.62, Cl106 2.01", "Cl106": "Si82 2.01"}, "bader_charges_e": {"Si82": 3.3, "Cl106": -0.77}, "gap_eV": {"r²SCAN+rVV10": 6.82, "HSE06-D3(BJ)": 7.82}, "band_edges_from_the_vacuum_eV": {"r²SCAN+rVV10": {"highest_filled": -9.06, "lowest_empty": -2.23}, "HSE06-D3(BJ)": {"highest_filled": -9.79, "lowest_empty": -1.97}}, "dipole_e_Å": -0.99}, {"state": "the leaving gas", "is": "a molecule of AlCH₃ClF", "lengths_Å": {"Al105–F102": 1.64}, "stiff_vibrations_per_cm": [1443, 1444, 3032, 3099, 3125], "bonded_neighbours_Å": {"F102": "Al105 1.64", "Al105": "F102 1.64, C108 1.92, Cl107 2.09"}, "bader_charges_e": {"F102": -0.89, "Al105": 2.44}, "homo_lumo_gap_eV": {"r²SCAN+rVV10": 6.89, "HSE06-D3(BJ)": 7.4}}]}, "structures": {"about": "Positions in Å of the reacting groups and the atoms that hold them, with the vacuum along +z. The minima and saddles are r²SCAN+rVV10's. The slab is periodic in its plane, so two bonded atoms may be printed a cell apart.", "the path's start": "O58 3.67 1.52 11.74; O80 2.13 3.51 12.42; Si82 3.50 2.76 12.74; O86 4.74 3.76 12.80; F100 -0.31 1.58 13.75; F102 3.39 2.17 14.24; Al105 4.51 2.12 15.99; Cl106 6.46 2.20 15.13; Cl107 3.93 0.20 16.60; C108 3.80 3.72 16.80; H109 4.11 4.62 16.27; H110 2.71 3.70 16.84; H111 4.15 3.82 17.83", "the saddle": "O58 3.71 1.44 11.84; O80 2.40 3.71 12.27; Si82 3.50 2.66 12.86; O86 4.82 3.62 12.84; F100 -0.46 1.50 13.81; F102 2.18 1.92 13.79; Al105 2.37 1.69 15.61; Cl106 4.51 1.89 14.97; Cl107 1.79 -0.25 16.10; C108 1.69 3.27 16.48; H109 1.99 4.18 15.97; H110 0.60 3.25 16.51; H111 2.04 3.34 17.52", "the path's end": "O58 3.77 1.59 11.86; O80 2.28 3.61 12.47; Si82 3.62 2.80 12.92; O86 4.87 3.81 12.81; F100 -0.78 1.29 13.82; F102 1.59 1.24 13.68; Al105 0.71 1.14 15.13; Cl106 3.79 2.31 14.89; Cl107 0.51 -0.86 15.74; C108 0.52 2.64 16.30; H109 0.76 3.59 15.80; H110 -0.50 2.72 16.68; H111 1.17 2.55 17.17"}, "run_times": ["search for a molecule's low forms with the learned potential OrbMol-v2, 2 runs (7 atoms): 12 to 16 s each on 8 vCPUs (AMD EPYC).", "search for the step's paths with the learned potential PET-MAD and D3(BJ) (111 atoms): 5,988 s on 16 vCPUs (AMD EPYC).", "r²SCAN+rVV10 relaxation, with the learned potential PET-MAD choosing the steps, 7 runs (104 to 111 atoms): 36 to 188 s each on 16 vCPUs (AMD EPYC, Intel Xeon).", "r²SCAN+rVV10 single point, with a search for lower electronic states, 11 runs (104 to 111 atoms): 45 to 509 s each on 16 vCPUs (AMD EPYC, AMD EPYC 9755, Intel Xeon, Intel Xeon 6975P-C).", "r²SCAN+rVV10 relaxation of a molecule in the DFT code, with the learned potential PET-MAD choosing the steps, 3 runs (7 atoms): 19 to 35 s each on 8 vCPUs (AMD EPYC, Intel Xeon).", "r²SCAN+rVV10 single point of a molecule in the DFT code, with a search for lower electronic states, 5 runs (7 atoms): 25 to 82 s each on 8 vCPUs (AMD EPYC, AMD EPYC 9755).", "r²SCAN+rVV10 search for saddles and their ends in the DFT code, with the learned potential PET-MAD choosing the steps (111 atoms): 1,586 s on 16 vCPUs (Intel Xeon).", "rev-vdW-DF2 single point of a molecule in the DFT code, with a search for lower electronic states, 4 runs (7 atoms): 22 to 67 s each on 8 vCPUs (AMD EPYC, AMD EPYC 9755).", "RPBE single point of a molecule in the DFT code, with a search for lower electronic states, 4 runs (7 atoms): 11 to 33 s each on 8 vCPUs (AMD EPYC, AMD EPYC 9755).", "HSE06-D3(BJ) single point of a molecule in the DFT code, with a search for lower electronic states, 4 runs (7 atoms): 26 to 79 s each on 8 vCPUs (AMD EPYC).", "ωB97M-V single point of a molecule in the DFT code, with a search for lower electronic states, 2 runs (7 atoms): 51 to 85 s each on 8 vCPUs (AMD EPYC, AMD EPYC 9755).", "rev-vdW-DF2 single point, with a search for lower electronic states, 3 runs (104 atoms): 32 to 58 s each on 16 vCPUs (AMD EPYC).", "RPBE single point, with a search for lower electronic states, 3 runs (104 atoms): 19 to 37 s each on 16 vCPUs (AMD EPYC).", "HSE06-D3(BJ) single point, with a search for lower electronic states, 2 runs (104 atoms): 16 to 18 s each on one H200.", "ωB97M-V single point, with a search for lower electronic states, 2 runs (104 atoms): 29 to 30 s each on one H200.", "rev-vdW-DF2 single points on 4 structures in the DFT code, with a search for lower electronic states (111 atoms): 241 s on 16 vCPUs (AMD EPYC).", "RPBE single points on 4 structures in the DFT code, with a search for lower electronic states (111 atoms): 117 s on 16 vCPUs (AMD EPYC).", "HSE06-D3(BJ) single points on 4 structures in the DFT code, with a search for lower electronic states (111 atoms): 57 s on one H100.", "ωB97M-V single points on 4 structures in the DFT code, with a search for lower electronic states (111 atoms): 110 s on one H100.", "r²SCAN+rVV10 force constants by finite differences in the DFT code, 5 runs (104 to 111 atoms): 197 to 1,655 s each on 16 vCPUs (AMD EPYC, Intel Xeon).", "r²SCAN+rVV10 force constants by finite differences in the DFT code, 2 runs (7 atoms): 154 to 169 s each on 8 vCPUs (AMD EPYC).", "search for bound states with the learned potential PET-MAD and D3(BJ) (111 atoms): 234 s on 16 vCPUs (Intel Xeon).", "HSE06-D3(BJ) single point, with a search for lower electronic states (104 atoms): 127 s on 16 vCPUs (AMD EPYC).", "ωB97M-V single point, with a search for lower electronic states (104 atoms): 360 s on 16 vCPUs (AMD EPYC).", "search for low forms with the learned potential PET-MAD and D3(BJ) (104 atoms): 664 s on 16 vCPUs (AMD EPYC).", "r²SCAN+rVV10 relaxation of a molecule in the DFT code, with the learned potential OrbMol-v2 choosing the steps, 2 runs (7 atoms): 20 to 31 s each on 16 vCPUs (AMD EPYC).", "a run of the DFT code that needed more memory, 2 runs (7 atoms): 47 to 75 s each on 8 vCPUs (AMD EPYC).", "ωB97M-V single point of a molecule in the DFT code, with a search for lower electronic states, 2 runs (7 atoms): 16 to 18 s each on one H200.", "single points of a molecule or a capped cluster in HSE06-D3(BJ), ωB97M-V, r²SCAN+rVV10, in a triple-zeta basis, in the DFT code, 7 runs (7 to 20 atoms): 6 to 23 s each on 8 vCPUs (AMD EPYC, AMD EPYC 9755).", "CCSD(T) of a molecule or a capped cluster in a triple-zeta basis, with MP2 in a quadruple-zeta one, in the DFT code, 2 runs (13 atoms): 36 to 42 s each on 16 vCPUs (AMD EPYC, AMD EPYC 9755).", "CCSD(T) of a molecule or a capped cluster in a triple-zeta basis, with MP2 in a quadruple-zeta one, in the DFT code, 2 runs (7 atoms): 15 to 16 s each on 8 vCPUs (AMD EPYC).", "CCSD(T) of a molecule or a capped cluster in a triple-zeta basis, with MP2 in a quadruple-zeta one, in the DFT code, 3 runs (20 atoms): 65 to 86 s each on 32 vCPUs (AMD EPYC 9755)."]}